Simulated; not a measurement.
{"formula": "Sr2MnZrS5", "space_group": "Cmc2_1", "property": "orbital make-up of the electronic states", "method": {"name": "r²SCAN, with Löwdin's projections of the states", "program": "our DFT code", "known_error": "In our tests on 61 crystals, our DFT code and VASP agreed within 0.05 eV on a centre and 1 point on a share nine times in ten, but another choice of orbitals often changes a share by 10 to 60% of itself, and typically moves a centre by 0.1 eV, or by 0.3 for an early metal's d and 0.7 for a metal's p."}, "notes": ["Our DFT code projects the states on free atoms' orbitals, made orthogonal by Löwdin's method, and our own script averages over energy, so counts and shares are approximate.", "A shell's centre is the mean energy of the middle 80% of its filled states, over all its element's atoms, and its marks are the means around their 10% and 90% points. Its count includes its share of the bonds, so a formally empty shell has one too.", "Energies are from the valence-band top, and states are counted down to −12 eV, or −17 for Zr 4d and S 3p. A shell may have gaps between its marks, so its centre is a mean and needn't be a level. Weight in a distant band can pull a mark far out, and the centre too.", "The shares of the highest filled and the lowest empty state are means over any states that are degenerate with them. Those within 0.3 eV can differ, since a flatter band nearby can outweigh that state.", "The rest of the states lies in shells that aren't named, such as most elements' outer s, or in no orbital, as between the atoms. Most metals' empty p shells aren't projected on, so their neighbours' counts and shares take in part of that weight.", "The empty d shell of Sr is projected on for the shares, and not for the counts.", "The d shell of Sr is wide enough to take in part of the neighbours' states, so its weight in the filled states can be too high.", "The remaining notes are on the crystal's structure and ground state.", "r²SCAN can choose the wrong magnetic order, or give one to a crystal that really has none."], "caution": "The crystal's structure or ground state is in some doubt; see the notes after the results.", "values": {"filled_shells": {"Mn 3d": {"electrons_per_atom": 5.3, "centre_eV": -2.18, "lower_mark_eV": -3.7, "upper_mark_eV": -0.2}, "Zr 4d": {"electrons_per_atom": 2.6, "centre_eV": null, "lower_mark_eV": null, "upper_mark_eV": -1.6}, "S 3p": {"electrons_per_atom": 5.1, "centre_eV": -2.36, "lower_mark_eV": -3.9, "upper_mark_eV": -0.8}}, "shares_within_0.3_eV_of_the_valence_band_top_percent": {"S 3p": 58, "Mn 3d": 32, "Sr 4d": 3, "Zr 4d": 3, "the rest": 4}, "shares_within_0.3_eV_of_the_conduction_band_bottom_percent": {"Zr 4d": 70, "S 3p": 11, "Sr 4d": 8, "Mn 3d": 2, "the rest": 9}, "shares_of_the_highest_filled_state_percent": {"S 3p": 63, "Mn 3d": 27, "Zr 4d": 5, "Sr 4d": 1, "the rest": 4}, "shares_of_the_lowest_empty_state_percent": {"Zr 4d": 68, "Sr 4d": 12, "S 3p": 9, "Mn 3d": 2, "the rest": 10}}, "structure": {"cell": {"a": 3.927, "b": 17.093, "c": 12.513}, "sites": [["Sr", "4a", 0, 0.102, 0], ["Sr", "4a", 0, 0.127, 0.3634], ["Mn", "4a", 0, 0.4418, 0.2301], ["Zr", "4a", 0, 0.2127, 0.6528], ["S", "4a", 0, 0.062, 0.6238], ["S", "4a", 0, 0.2803, 0.014], ["S", "4a", 0, 0.3033, 0.2914], ["S", "4a", 0, 0.3581, 0.6743], ["S", "4a", 0, 0.501, 0.3972]], "relaxed_in": "r²SCAN", "starting_structure": "a calculated one from the Alexandria database"}, "ground_state": {"method": "r²SCAN", "program": "our DFT code", "energy_above_hull_meV_per_atom": 19, "magnetic_order": "antiferromagnetic"}, "notes_on_the_results": {"notes": ["Part of Zr 4d lies far down, among the s bands, which pull its lower mark down to −10.0 eV, and can pull its centre too, which comes out at −3.58 eV, so neither is given as a value.", "The remaining notes are on the crystal's structure and ground state.", "Without a U, the gap in r²SCAN of a compound with moments on an open d shell can be several times too narrow."]}, "run_times": {"this_property": ["Our DFT code, r²SCAN single point with density of states, 2 runs (36 atoms, 36 k-points, 280-point k-mesh for the density of states, spin-polarised): 7.2 to 7.7 min each on 16 vCPUs (AMD EPYC).", "Of these, the runs added for the analysis of the shells (methods run: r²SCAN) used 2.0 vCPU-hours.", "Of these, the runs added for the analysis of the band edges (methods run: r²SCAN) used 1.9 vCPU-hours.", "A calculation may also rest on runs that weren't added for it."]}}